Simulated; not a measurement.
{"formula": "Fr2CuAsCl6", "space_group": "Fm-3m", "property": "electric field gradients and quadrupole couplings", "method": {"name": "r²SCAN+rVV10", "program": "dft", "known_error": "In our tests on 74 crystals, 83 quadrupole couplings of various elements lay typically 10% from the measured ones, and within 25% four times in five, though small ones can be far off."}, "notes": ["The gradients are for atoms at rest. Vzz is the tensor's principal value of largest size. A coupling is the size of eQVzz/h, for the isotope's tabulated quadrupole moment Q (Stone, IAEA, INDC(NDS)-0833, 2021).", "The values leave out spin–orbit coupling.", "The remaining notes are on the crystal's structure and ground state.", "Nearly all the compounds of Fr from which the hull is built are copies of like elements' compounds, so a missing competing phase is likelier than usual.", "r²SCAN binds monovalent Cu in halides too weakly against divalent Cu and the metal, by 0.3 to 0.5 eV for each Cu atom in our tests against measurement. So it makes the real CuCl, CuBr and CuI unstable, and halides with less Cu too stable.", "r²SCAN+rVV10 puts Cu's and Ag's filled d levels too high, so such a compound's gap is typically 1 to 2 eV too narrow, and can close."], "values": {"sites": {"Fr": {"Vzz_1e21_V_per_m2": 0.0}, "Cu": {"Vzz_1e21_V_per_m2": 0.0}, "As": {"Vzz_1e21_V_per_m2": 0.0}, "Cl": {"Vzz_1e21_V_per_m2": 17.9, "asymmetry": 0.0, "Vzz_axis": "along ⟨100⟩ (along its bonds to As and Cu)", "isotope": "35Cl", "quadrupole_coupling_size_MHz": 35.4, "highest_NQR_line_MHz": 17.7}}}, "structure": {"cell": {"a": 10.145}, "sites": [["Fr", "8c", 0.25, 0.25, 0.25], ["Cu", "4a", 0, 0, 0], ["As", "4b", 0.5, 0.5, 0.5], ["Cl", "24e", 0.2489, 0, 0]], "relaxed_in": "r²SCAN+rVV10", "starting_structure": "a guess, made by putting other elements into another crystal's structure, with its cell estimated from like compounds, by learned potentials and a fit to DFT's volumes"}, "ground_state": {"method": "r²SCAN+rVV10", "program": "dft", "energy_above_hull_meV_per_atom": 33, "magnetic_order": "none"}, "notes_on_the_results": {"notes": ["Among the atoms of Cl, Vzz lies along 3 different directions.", "By Löwdin's projections, Cl's p orbital along the axis of Vzz holds 1.64 electrons, and the two across it 1.95 each on average. These counts move charge from anions to cations, so they compare only between sites with like neighbours, and to about 0.03 electron. In our tests such counts followed large changes of a gradient, but not always those of about 10%."]}, "run_times": {"this_property": ["r²SCAN+rVV10 single point with electric field gradients (10 atoms, 6×6×6 k-mesh): 29 s on 4 vCPUs (Intel Xeon).", "r²SCAN+rVV10 single point (10 atoms, 6×6×6 k-mesh): 42 s on 4 vCPUs (Intel Xeon).", "Together these used 4.7 vCPU-minutes."]}}